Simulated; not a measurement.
{"formula": "CaIr2Al2", "space_group": "P4/mbm", "property": "Mössbauer parameters", "of": {"nucleus": "193Ir"}, "method": {"name": "r²SCAN", "program": "dft", "known_error": "These runs use's own PAW data, which differ from the ground state's."}, "notes": ["Spin–orbit coupling is left out, which can move the gradients at and beside Ir. In our tests it moved some heavy elements' by next to nothing, and Bi's in Bi₂Se₃ by over half."], "caution": "The crystal's structure or ground state is in some doubt; see the notes after the results.", "values": {"sites": {"Ir": {"isomer_shift_mm_per_s": 0.41, "quadrupole_splitting_mm_per_s": -5.67, "Vzz_1e21_V_per_m2": -36.2, "asymmetry": 0.33, "Vzz_axis": "along c (towards a neighbouring Ir)"}}}, "structure": {"cell": {"a": 7.481, "c": 2.866}, "sites": [["Ca", "2a", 0, 0, 0], ["Ir", "4h", 0.1638, 0.6638, 0.5], ["Al", "4g", 0.3716, 0.8716, 0]], "relaxed_in": "r²SCAN", "starting_structure": "a calculated one from the Alexandria database"}, "ground_state": {"method": "r²SCAN", "program": "dft", "energy_above_hull_meV_per_atom": 45, "magnetic_order": "none"}, "notes_on_the_results": {"notes": ["The parameters are for atoms at rest. Velocities are for the γ ray of 73 keV. The splitting has the sign of eQVzz, for the ground level's tabulated quadrupole moment Q of +751 mb (Stone, IAEA, INDC(NDS)-0833, 2021).", "By Löwdin's projections in the DFT code, Ir's d orbitals hold 8.22 electrons, and dxy + dx²−y² − (dxz + dyz)/2 − dz² is +0.15, with z along the axis of Vzz. These counts move charge from anions to cations, so they compare only between sites with like neighbours, and to about 0.03 electron. A positive imbalance makes Vzz more positive, but uneven p orbitals, which aren't counted, often outweigh it.", "The isomer shift is against Ir metal, from the density at the nucleus by a straight line that is fitted to the measured shifts of 7 sites. So few sites make the known error itself unsure, and five of them are complex ions, which we calculated in salts of our own choice.", "The remaining notes are on the crystal's structure and ground state.", "Another structure of this formula, one from OQMD in space group P4/nmm, lies 14 meV per atom below the crystal."]}, "run_times": {"this_property": ["r²SCAN single point with electric field gradients (10 atoms, 2,432 k-points): 76 s on 4 vCPUs (Intel Xeon).", "r²SCAN single point with electric field gradients on a coarser k-mesh as a check (10 atoms, 1,080 k-points): 41 s on 4 vCPUs (Intel Xeon).", "r²SCAN single point (10 atoms, 550 k-points): 23 s on 4 vCPUs (Intel Xeon).", "Together these used 9.3 vCPU-minutes."]}}